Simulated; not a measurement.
{"formula": "Cs2NaYF6", "space_group": "Fm-3m", "property": "electronic permittivity and Born charges", "method": {"name": "HSE06 perturbation theory, with the ions held, on the structure from r²SCAN", "program": "dft", "known_error": "In our tests of HSE06 on 19 crystals without moments, the electronic permittivity was typically 2% from the measured one, and at worst 35% too low."}, "notes": ["The indices and the reflectance, at normal incidence, hold well below the gap and above the vibrations, and the polarisability is by Clausius and Mossotti's relation.", "Tensors have x along a and y in the plane of a and b, and a Born tensor is that of the atom at its site's listed position, with a row for each direction of the field.", "The structure's stability wasn't tested in HSE06.", "The remaining notes are on the crystal's structure and ground state.", "The gap of a halide in r²SCAN is typically 25 to 35% too narrow, by our tests."], "values": {"electronic_permittivity": 2.17, "refractive_index": 1.47, "principal_refractive_indices": [1.475, 1.475, 1.475], "birefringence": 0.0, "reflectance_below_the_gap": 0.037, "electronic_polarisability_Å3_per_formula_unit": 12.3, "electronic_permittivity_tensor": [[2.17, 0, 0], [0, 2.17, 0], [0, 0, 2.17]], "born_charges_e": [{"site": "Cs", "mean": 1.32}, {"site": "Na", "mean": 1.18}, {"site": "Y", "mean": 3.42}, {"site": "F", "mean": -1.21, "tensor": [[-1.5, 0, 0], [0, -1.06, 0], [0, 0, -1.06]]}]}, "structure": {"cell": {"a": 9.025}, "sites": [["Cs", "8c", 0.25, 0.25, 0.25], ["Na", "4a", 0, 0, 0], ["Y", "4b", 0.5, 0.5, 0.5], ["F", "24e", 0.2589, 0, 0]], "relaxed_in": "r²SCAN", "starting_structure": "a calculated one from the Materials Project"}, "ground_state": {"method": "r²SCAN", "program": "dft", "energy_above_hull_meV_per_atom": 0, "magnetic_order": "none"}, "run_times": {"this_property": ["HSE06 single point (10 atoms, 16 k-points): 9 s on 16 vCPUs (AMD EPYC).", "HSE06 DFPT permittivity and Born charges with their ground state (10 atoms, 16 k-points, further k-points of its own for the field's response): 26 s on 16 vCPUs (AMD EPYC).", "Together these used 9.3 vCPU-minutes."]}}